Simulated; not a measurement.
{"formula": "BiInTe2", "space_group": "R3m", "property": "point defect", "of": {"defect": "In on Bi's site"}, "method": {"name": "HSE06 supercell at one k-point, with the atoms held where r²SCAN+rVV10 left them after a search in PBEsol, and corrected for its size", "program": "VASP 6.6.1, with our DFT code for the band gap and the permittivities, and pydefect 0.10.1 for the correction", "known_error": "This sort of defect wasn't checked systematically, but donors' levels deeper than 0.1 eV were 0.3 eV from measured ones on average, and anion vacancies' 0.5 eV; those tests had no host whose gap r²SCAN closes."}, "notes": ["Charges from 0 to −2 were calculated, in a supercell of 48 atoms whose images lie 12.3 Å apart. There, at one mean-value k-point, away from Γ, VASP relaxed eight defect structures with PBEsol, and then, with r²SCAN+rVV10, the best at each charge that the defect held. A relaxation stops, often at its first step in the second functional, once it is predicted to gain under 4 meV more in the first or 8 meV in the second, and that gain is counted. One that runs out of steps may have up to 50 meV left. The size correction (after Kumagai and Oba) uses a static permittivity of 74 to 154 by axis, from our DFT code's perturbation theory with r²SCAN. That functional gives this crystal next to no gap, so the permittivity is a rough one, from a coarse k-mesh that avoids the points of high symmetry.", "Only the nearest neighbours are listed, so longer bonds may be left out."], "caution": "Some of these results are doubtful; see the notes after them.", "structure": {"cell": {"a": 4.412, "c": 24.324}, "sites": [["Bi", "3a", 0, 0, 0], ["In", "3a", 0, 0, 0.1724], ["Te", "3a", 0, 0, 0.4075], ["Te", "3a", 0, 0, 0.5879]], "relaxed_in": "r²SCAN+rVV10", "starting_structure": "a calculated one from the Alexandria database"}, "values": {"host_band_gap_eV": 0.15, "stable_charges": [0], "further_charges_may_be_stable": true, "transition_levels": []}, "ground_state": {"method": "r²SCAN+rVV10", "program": "our DFT code", "energy_above_hull_meV_per_atom": 90, "magnetic_order": "none"}, "notes_on_the_results": {"notes": ["The perfect crystal gains by a distortion that a defect or a carrier set off in another calculation, so it is probably unstable at 0 K, and these numbers are for the undistorted form.", "VASP then ran HSE06 on one of the defect's structures and on the perfect cell, with the atoms held. Those are the states that were stable in r²SCAN or might become so, and the hybrid hasn't tested any other charge. The valence-band top is the perfect cell's highest level, moved by r²SCAN's step from its k-point to the true top, and the gap of 0.1 eV is HSE06's by our DFT code. Spin–orbit coupling is left out, and may narrow that gap by up to about 1 eV.", "The defect is neutral at every Fermi level, with no level found in the gap. No positive state was found to be stable in the gap. No negative state was found to be stable in the gap.", "Counting from the valence-band top, the study from r²SCAN+rVV10's energies, in the same gap, has no level in the gap.", "At a charge of 0, it has 6 Te at 3.00 to 3.12 Å, where Bi had 6 Te at 3.12 to 3.19 Å.", "No run was made at a positive charge, since the search stops where PBEsol shows no level of the defect's own for more holes, so such a state isn't ruled out.", "In r²SCAN+rVV10 the crystal's bands meet or nearly do, so its step to the valence-band top is rough.", "The remaining notes are on the crystal's structure and ground state.", "Another structure of this formula, one built by analogy with a form of TlBiTe₂, in space group R-3m, lies 45 meV per atom below the crystal.", "The ground state's bands, in r²SCAN+rVV10, touch or overlap only slightly, and that functional can close a real gap."]}, "run_times": {"this_property": ["Our DFT code, r²SCAN single point, 2 runs (4 atoms): 5 s (75 k-points) and 28 s (1,728 k-points) on 4 vCPUs (AMD EPYC).", "Our DFT code, r²SCAN single point with band energies, 3 runs (4 atoms): from 10 s (392 k-points, bands at 11 k-points) to 20 s (392 k-points, bands at 181 k-points) on 4 vCPUs, summing to 42 s.", "Our DFT code, r²SCAN single point with band energies (4 atoms, 392 k-points, bands at 612 k-points): 17 s on 16 vCPUs (AMD EPYC).", "Our DFT code, HSE06 single point with band energies, 3 runs (4 atoms, 108 k-points): from 23 s (bands at 3 k-points) to 55 s (bands at 6 k-points) on 16 vCPUs (Intel Xeon), summing to 1.9 min.", "Our DFT code, r²SCAN DFPT permittivity and Born charges with their ground state (4 atoms, 64 k-points): 2.5 min on 4 vCPUs (Intel Xeon).", "Our DFT code, r²SCAN DFPT Γ-point phonons with their ground state (4 atoms, 64 k-points): 5.5 min on 4 vCPUs (Intel Xeon).", "pydefect, finite-size charge corrections, 5 runs: 2 to 4 s each on 4 vCPUs (Intel Xeon), summing to 17 s.", "Its runs, timed or not, include those on the perfect crystal, and the semilocal search for the defect's structures."]}}